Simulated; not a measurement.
{"formula": "PbBi2O6", "space_group": "P4_2/mnm", "property": "Bader charges", "method": {"name": "r²SCAN, with Bader's analysis of the density", "program": "our DFT code", "known_error": "In our tests on over 100 crystals, our DFT code's and VASP's mean charges of an element differed by 0.01 e in the median, and by about 0.3 e at most, in perchlorates, where our DFT code's match a calculation with all the electrons."}, "notes": ["A Bader charge is not an oxidation state: in a salt it's usually smaller, and in an alloy it also counts how the atoms share the space.", "Our own script averages the atoms' charges, and gives any maximum of the density on a bond between two like atoms of a non-metal or metalloid to those atoms.", "Electrons between the atoms, as in an electride, count as an atom's unless the density has a maximum there.", "The values leave out spin–orbit coupling."], "caution": "The crystal's structure or ground state is in some doubt; see the notes after the results.", "values": {"mean_charges_e": {"Pb": 2.12, "Bi": 2.29, "O": -1.12}, "mean_basin_volumes_Å3": {"Pb": 14.7, "Bi": 15.4, "O": 14.8}}, "structure": {"cell": {"a": 5.063, "c": 10.479}, "sites": [["Pb", "2a", 0, 0, 0], ["Bi", "4e", 0, 0, 0.3331], ["O", "4f", 0.3065, 0.3065, 0], ["O", "8j", 0.3088, 0.3088, 0.3343]], "relaxed_in": "r²SCAN", "starting_structure": "a calculated one from the Open Quantum Materials Database"}, "ground_state": {"method": "r²SCAN", "program": "our DFT code", "energy_above_hull_meV_per_atom": 61, "magnetic_order": "none"}, "notes_on_the_results": {"notes": ["The remaining notes are on the crystal's structure and ground state.", "Learned potentials relaxed some other structures of this formula and put them higher, and DFT didn't calculate them, so one may still be lower.", "By the formula's charges, its Bi has a partly filled s shell, so in the real crystal those ions may split into two valences and open a gap. In our tests BaBiO₃, SrBiO₃ and BiO₂ were metals with one Bi site, but had gaps in lower forms with two."]}, "run_times": {"this_property": ["Our DFT code, r²SCAN single point with Bader charges (18 atoms, 384 k-points): 16 s on 16 vCPUs (Intel Xeon)."]}}